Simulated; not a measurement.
{"formula": "Mg3In", "space_group": "Pm-3m", "property": "Bader charges", "method": {"name": "r²SCAN, with Bader's analysis of the density", "program": "our DFT code", "known_error": "In our tests on over 100 crystals, our DFT code's and VASP's mean charges of an element differed by 0.01 e in the median, and by about 0.3 e at most, in perchlorates, where our DFT code's match a calculation with all the electrons."}, "notes": ["A Bader charge is not an oxidation state: in a salt it's usually smaller, and in an alloy it also counts how the atoms share the space.", "Our own script averages the atoms' charges, and gives any maximum of the density on a bond between two like atoms of a non-metal or metalloid to those atoms.", "Electrons between the atoms, as in an electride, count as an atom's unless the density has a maximum there."], "structure": {"cell": {"a": 4.464}, "sites": [["Mg", "3c", 0, 0.5, 0.5], ["In", "1a", 0, 0, 0]], "relaxed_in": "r²SCAN", "starting_structure": "a calculated one from the Materials Project"}, "values": {"mean_charges_e": {"Mg": 1.13, "In": -3.38}, "mean_basin_volumes_Å3": {"Mg": 11.0, "In": 56.0}}, "ground_state": {"method": "r²SCAN", "program": "our DFT code", "energy_above_hull_meV_per_atom": 0, "magnetic_order": "none"}, "run_times": {"this_property": ["Our DFT code, r²SCAN single point with Bader charges (4 atoms, 2,916 k-points): 17 s on 4 vCPUs (Intel Xeon)."]}}